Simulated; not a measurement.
{"formula": "Cs2Cu3ThF12", "space_group": "C2", "property": "magnetic ground state among collinear orders", "method": {"name": "r²SCAN+U (U = 3 eV on Cu)", "program": "dft", "known_error": "It can choose the wrong order, or give one to a crystal that really has none, and on three antiferromagnets of divalent Cu in our tests, r²SCAN with a U made the strongest coupling 1.3 to 1.9 times the measured one. Its competing phases and elements may have used any of our builds. Put on one zero, their energies agreed within 0.13 meV per atom in nine of ten, but about one magnetic run in fifty ended in another state."}, "notes": ["The moments are spins alone, and a site's is that within a sphere whose radius is about 0.4 of its atom's shortest bond.", "A label such as Cu1 counts that element's sites, in the structure's order.", "The values with spin–orbit coupling rest on a further run, with no atom moved and the spins started along c. All the others leave it out.", "In our tests on five chlorides and bromides, the gap in r²SCAN with a U was up to 1.5 eV too narrow. We have tested no fluoride, whose gap may be several eV too narrow."], "caution": "Some of these results are doubtful; see the notes after them.", "values": {"magnetic_order": "antiferromagnetic", "kind_of_order_is_decided_in_this_method": true, "net_moment_μB_per_formula_unit": 0.0, "site_moments_μB": {"Cu1": [0.81, -0.81], "Cu2": [0.8, -0.8], "F1": [0.08, -0.08]}, "with_spin_orbit": {"sizes_of_spin_moments_μB": {"Cu": 0.8}}, "without_it_on_the_same_k_points": {"sizes_of_spin_moments_μB": {"Cu": 0.8}}, "list_of_orders": [{"order": "spins opposed in 2/3 of the Cu–Cu pairs at 3.64 Å, 2/3 at 6.30 Å and 1/3 at 6.94 Å", "energy_meV_per_magnetic_atom": -25}, {"order": "spins opposed in 2/3 of the Cu–Cu pairs at 3.64 Å, 2/3 at 6.30 Å and 2/3 at 6.94 Å", "energy_meV_per_magnetic_atom": -25}, {"order": "the ground state's order (spins opposed in 2/3 of the Cu–Cu pairs at 3.64 Å, 1/3 at 6.30 Å and 1/3 at 6.94 Å)", "energy_meV_per_magnetic_atom": -24}, {"order": "spins opposed in 1/3 of the Cu–Cu pairs at 3.64 Å, 2/3 at 6.30 Å and 2/3 at 6.94 Å", "energy_meV_per_magnetic_atom": -12.7}, {"order": "parallel spins", "energy_meV_per_magnetic_atom": 0}]}, "structure": {"cell": {"a": 12.567, "b": 7.285, "c": 7.814, "beta": 122.35}, "sites": [["Cs", "4c", 0.1058, 0, 0.315], ["Cu", "2a", 0, 0.5197, 0], ["Cu", "4c", 0.2478, 0.2703, 0.9942], ["Th", "2b", 0, 0.5162, 0.5], ["F", "4c", 0.0857, 0.3306, 0.9483], ["F", "4c", 0.0993, 0.7106, 0.9887], ["F", "4c", 0.1082, 0.5426, 0.3461], ["F", "4c", 0.1286, 0.7558, 0.664], ["F", "4c", 0.1373, 0.2831, 0.6445], ["F", "4c", 0.2112, 0.0205, 0.0176]], "relaxed_in": "r²SCAN+U (U = 3 eV on Cu)", "starting_structure": "a calculated one from the Alexandria database"}, "ground_state": {"method": "r²SCAN+U", "program": "dft", "energy_above_hull_meV_per_atom": 48}, "notes_on_the_results": {"notes": ["By their coarse meshes of k-points, the list's energies can be several meV off.", "The crystal's relaxation began in space group R-3m with 18 atoms in the primitive cell, and didn't keep that symmetry.", "Spins are opposed in half of the Cu1–Cu2 pairs at 3.63 Å and in all of the Cu2–Cu2 pairs at 3.64 Å. The spins form (010) layers 1.8 Å apart, two up and two down. The pairs that F bridges at over 140° are Cu–F–Cu at 3.64 Å (142 to 146°), 2/3 opposed.", "This is the lowest state found from seven collinear starts. The list's distances and energies, per Cu, are from rougher runs with fewer k-points, on the structure relaxed from parallel spins. With the two compared states relaxed and with the full k-points, this state lies 27 meV per Cu below parallel spins. The order that is lowest in the list has no final run to set against this one, so the pattern of the opposed spins is in doubt. The list leaves out further states, from 0.0 up.", "The electrons with a U may settle in several states, and this is the lowest that a search found in this cell."]}}